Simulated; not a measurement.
{"formula": "MnP4", "space_group": "Cc", "property": "point defect", "of": {"defect": "Mn vacancy", "site": ["Mn", "4a", 0.2184, 0.2278, 0.2217]}, "method": {"name": "HSE06 supercell at one k-point, with the atoms held where r²SCAN left them after a search in PBEsol, and corrected for its size", "program": "VASP 6.6.1, with our DFT code for the band gap and the permittivities, and pydefect 0.10.1 for the correction", "known_error": "This sort of defect wasn't checked systematically, but donors' levels deeper than 0.1 eV were 0.3 eV from measured ones on average, and anion vacancies' 0.5 eV."}, "caution": "Some of these results are doubtful; see the notes after them.", "values": {"host_band_gap_eV": 1.72, "stable_charges": null, "transition_levels": [{"charges": "0/-2", "above_valence_band_eV": null, "below_conduction_band_eV": null}]}, "structure": {"cell": {"a": 5.096, "b": 10.503, "c": 10.859, "beta": 93.82}, "sites": [["Mn", "4a", 0, 0.1, 0], ["Mn", "4a", 0.2184, 0.2278, 0.2217], ["P", "4a", 0.0186, 0.1156, 0.7875], ["P", "4a", 0.0303, 0.4183, 0.7624], ["P", "4a", 0.1873, 0.4498, 0.9573], ["P", "4a", 0.1951, 0.2467, 0.4405], ["P", "4a", 0.2885, 0.0555, 0.5215], ["P", "4a", 0.3033, 0.2533, 0.021], ["P", "4a", 0.4135, 0.1199, 0.7113], ["P", "4a", 0.425, 0.4276, 0.6966]], "relaxed_in": "r²SCAN", "starting_structure": "a calculated one from the Materials Project"}, "ground_state": {"method": "r²SCAN", "program": "our DFT code", "energy_above_hull_meV_per_atom": 0, "magnetic_order": "none"}, "notes_on_the_results": {"notes": ["Charges from +3 to −3 were calculated, in a supercell of 80 atoms whose images lie 10.2 Å apart. There, at one mean-value k-point, away from Γ, VASP relaxed 17 defect structures with PBEsol, and then, with r²SCAN, the best at each charge that the defect held. A relaxation stops, often at its first step in the second functional, once it is predicted to gain under 4 meV more in the first or 8 meV in the second, and that gain is counted. One that runs out of steps may have up to 50 meV left. The size correction (after Kumagai and Oba) uses a static permittivity of 20 to 23 by axis. Of two sites it is on the one that is lowest at a charge of +1, by 0.30 eV in PBEsol. Its other charges were started only there, and on another site its levels may differ.", "VASP then ran HSE06 on four of the defect's structures and on the perfect cell, with the atoms held. Those are the states that were stable in r²SCAN or might become so, and the hybrid hasn't tested any other charge. The valence-band top is the perfect cell's highest level, moved by r²SCAN's step from its k-point to the true top, and the gap of 1.7 eV is HSE06's by our DFT code.", "As the Fermi level rises through the gap, the defect's charge seems to go from 0 to −2. (0/−2) isn't settled: at a charge of −1, a further hole may well be held like the one before it, but this method can't show by how much. Whatever that state's energy, the charges 0 and −2 cross 0.95 eV above the valence-band top and 0.77 eV below the conduction-band bottom. The charge of 0 may not be stable at all, since the state at a charge of −1 may lie lower. No positive state was found to be stable in the gap.", "Counting from the valence-band top, the study from r²SCAN's energies, in the same gap, has (0/−1) at 0.92 eV; (−1/−2) at 1.14 eV; (−2/−3) at 1.64 eV. Not all of that study's levels are settled.", "At a charge of 0, with one unpaired electron, its 6 nearest P (at first 2.22 to 2.39 Å away) move about 0.05 Å outwards. At a charge of −2, with one unpaired electron, its 6 nearest P (at first 2.22 to 2.39 Å away) move by under 0.05 Å on average.", "At a charge of −2, HSE06 leaves a force of 1.2 eV/Å, net of any in the perfect cell, on an atom, so that state might gain up to some tenths of an eV by relaxing.", "At a charge of 0 and −2 the host's own atoms have taken moments in the hybrid, which the runs without spin lack. That can make it far too stable, so these levels and energies can't be trusted.", "These further numbers aren't settled. By HSE06's own states, at 0, −1, −2 and −3, (−1/−2) lies 0.11 eV inside the valence band.", "The study in r²SCAN has these doubts, which the hybrid hasn't tested. Two or more of the vacancy's holes can bond the anions around it in many ways, and the search began from few of those. In our tests on cations' vacancies a wider one lowered some states by over 1 eV, and changed the stable charges of 25 of 38, mostly by adding a positive one low in the gap. So at the charges that hold that many holes the energy may be too high, and a stable charge or a level may be missing or wrong.", "Another form of this crystal is 1 meV per atom lower, so this one may be unstable to a distortion that this supercell can't hold.", "The remaining notes are on the crystal's structure and ground state.", "At its size, the gap in r²SCAN is typically 20 to 40% too narrow, by our tests, and can be under half the real one."]}, "run_times": {"this_property": ["Our DFT code, r²SCAN single point (20 atoms, 40 k-points): 15 s on 4 vCPUs (Intel Xeon 6975P-C).", "Our DFT code, HSE06 single point with band energies (20 atoms, 75 k-points, bands at 4 k-points): 14 min on 16 vCPUs (Intel Xeon).", "Our DFT code, r²SCAN single point with band energies (20 atoms, 75 k-points, bands at 4 k-points): 18 s on 4 vCPUs (Intel Xeon 6975P-C).", "Our DFT code, r²SCAN DFPT Γ-point phonons, permittivity and Born charges with their ground state (20 atoms, 144 k-points, further k-points of its own for the field's response): 8 s on one H100 GPU.", "pydefect, finite-size charge corrections, 21 runs: 2 to 5 s each on 4 vCPUs (AMD EPYC), summing to 55 s.", "Its runs, timed or not, include those on the perfect crystal, and the semilocal search for the defect's structures."]}}